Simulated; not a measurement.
{"formula": "C2H4N8O2Zn", "space_group": "C2/c", "property": "effective masses", "method": {"name": "r²SCAN+rVV10 without spin–orbit coupling or phonons, as the bare bands' conductivity masses, averaged over each edge's carriers at 300 K", "program": "The DFT code and BoltzTraP2 26.3.1"}, "notes": ["A carrier's mass is the harmonic mean over directions.", "The distance to the next band is the least at one k-point, among the states within 0.1 eV of the edge.", "Values are capped at 50 mₑ. A heavier mass is only rough, and the interpolation's noise can make it far too light.", "Coordinates of k are in the reciprocal axes of the conventional cell.", "The remaining notes are on the crystal's structure and ground state.", "The gap in r²SCAN+rVV10 is typically 20 to 30% too narrow, by our tests."], "caution": "Some of these results are doubtful; see the notes after them.", "values": {"electron_mass_mₑ": 5.0, "electron_masses_by_direction_mₑ": {"at 4° from c": 2.8, "at 4° from the normal to the bc plane": 5.7, "along b": 14}, "electron_density_of_states_mass_mₑ": 6.7, "effective_density_of_conduction_states_at_300_K_per_cm3": 4.3e+20, "conduction_bottom_at": "near k = (0, 0.42, 0)", "distance_to_the_next_conduction_band_eV": 0.06, "hole_mass_mₑ": 20, "hole_masses_by_direction_mₑ": {"at 17° from c": 11, "at 17° from the normal to the bc plane": 17, "along b": "over 50"}, "hole_density_of_states_mass_mₑ": 19, "effective_density_of_valence_states_at_300_K_per_cm3": 2.1e+21, "valence_top_at": "zone-boundary point k = (0.5, 0.5, 0)", "distance_to_the_next_valence_band_eV": 0.0}, "structure": {"cell": {"a": 10.687, "b": 10.424, "c": 7.486, "beta": 127.69}, "sites": [["Zn", "4e", 0, 0.2138, 0.25], ["C", "8f", 0.0835, 0.4943, 0.3418], ["O", "8f", 0.005, 0.2211, 0.5284], ["N", "8f", 0.1638, 0.3842, 0.4025], ["N", "8f", 0.1755, 0.4093, 0.9759], ["N", "8f", 0.1834, 0.038, 0.8757], ["N", "8f", 0.1906, 0.0848, 0.42], ["H", "8f", 0.0458, 0.1504, 0.6367], ["H", "8f", 0.0771, 0.2686, 0.9779]], "relaxed_in": "r²SCAN+rVV10", "starting_structure": "a measured one from the Crystallography Open Database"}, "ground_state": {"method": "r²SCAN+rVV10", "program": "dft", "energy_above_hull_meV_per_atom": 230, "magnetic_order": "none"}, "notes_on_the_results": {"notes": ["Holes, whose edge lies at the zone-boundary point k = (0.5, 0.5, 0): 11.2 mₑ at 17° from c, 17.4 at 17° from the normal to the bc plane and 170 along b, with a harmonic mean of 19.6. Their density-of-states mass, with all bands and valleys, is 18.8 mₑ. At the edge's own wavevector, the next band lies 0.11 eV lower. Among the states within 0.1 eV of the edge, that vertical distance falls to zero."], "on_the_method": {"known_error": "We have no test on bands as narrow as its electrons' and holes', whose masses depend strongly on the functional, and whose real carriers often hop as small polarons."}}, "run_times": {"this_property": ["r²SCAN+rVV10 single point with band energies, 6 runs (34 atoms, 3×3×3 k-mesh): from 7 s (bands at 2 k-points) to 23 s (bands at 320 k-points) on 16 vCPUs (AMD EPYC), summing to 91 s.", "BoltzTraP2, band interpolation and Boltzmann transport (34 atoms, 9 bands, 344 irreducible k-points): 7 s on 4 vCPUs (Intel Xeon).", "Together these used 25 vCPU-minutes."]}}